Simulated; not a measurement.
{"formula": "BiSeI", "space_group": "Pnma", "property": "the band gap in LAK, TASK, mTASK or HLE17, semilocal stand-ins for a hybrid", "method": {"name": "a meta-GGA made for gaps, starting from the crystal as relaxed in r²SCAN+rVV10", "program": "VASP 6.6.1", "settings": {"functional": "TASK"}, "run_in": "TASK", "in_general": "Each meta-GGA is self-consistent on the ground state's structure and magnetic order, without spin–orbit coupling. In our tests against measured gaps, mean errors for s–p semiconductors and wide-gap insulators were: TASK +0.1 and −0.5 eV, mTASK +0.4 and +0.5, LAK −0.2 and −2.4, HLE17 −0.3 and −1.7, and r²SCAN −0.6 and −2.5. All were low for oxides with empty d shells, and TASK averaged −0.7 in oxides and fluorides. VASP gives the levels, and our own scripts find the band edges. Any check in GPAW calls Libxc through a wrapper of our own for LAK and HLE17, and makes some of its PAW files afresh.", "caveats": ["With Tl, Pb or Bi, TASK's gaps lay 0.9 eV over the measured ones on average in our 15 tests, partly for want of spin–orbit coupling."]}, "notes": ["With Tl, Pb or Bi, TASK's gaps lay 0.9 eV over the measured ones on average in our 15 tests, partly for want of spin–orbit coupling."], "structure": {"cell": {"a": 8.795, "b": 4.226, "c": 10.663}, "sites": [["Bi", "4c", 0.1256, 0.25, 0.1285], ["Se", "4c", 0.3313, 0.25, 0.4511], ["I", "4c", 0.0152, 0.25, 0.6735]], "relaxed_in": "r²SCAN+rVV10", "starting_structure": "a measured one from the Crystallography Open Database"}, "values": {"band_gap_in_TASK_in_eV": 2.39, "excess_of_the_least_direct_gap_over_the_band_gap_in_TASK_in_eV": 0.02}, "notes_on_the_results": {"notes": ["Band gap in TASK, by VASP, on the structure that r²SCAN+rVV10 gave: 2.39 eV, indirect, from a point near k = (0, 0, 0.44) to a point near k = (0.3, 0.01, 0.37). At their nearest, the two edges' k-points lie 0.22 Å⁻¹ apart. The least direct gap is 2.41 eV, at a point near k = (0.28, 0, 0.35). Here k is in the reciprocal axes of the conventional cell.", "Band gap in r²SCAN+rVV10 itself, by our DFT code in the ground state: 1.81 eV, indirect, from a point near k = (0.01, 0, 0.42) to a point near k = (0.3, 0.01, 0.38)."]}, "run_times": {"this_calculation": ["VASP, TASK ground state and band-edge search (12 atoms, 36 k-points): 9.4 min on 16 vCPUs (AMD EPYC)."]}}